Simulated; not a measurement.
{"material": "amorphous Mg₀.₇Hf₀.₃O₁.₃ on SiGe", "family": "amorphous insulators on silicon, germanium and other cubic channels", "design": {"channel": "SiGe", "host": "Mg", "guest": "Hf", "share": 0.3, "nitrogen": 0}, "what": "one periodic stack of amorphous Mg₀.₇Hf₀.₃O₁.₃ and SiGe(001), with two interfaces", "formula": "Hf18Mg42Ge44O94Si44", "method": "A stack is periodic, with two abrupt interfaces on SiGe(001), and has no native oxide, interlayer, hydrogen or fixed charge. The insulator has just enough extra anions to take the electrons of the faces' cut bonds. The channel is an unstrained, ordered cell of eight atoms, and not a random alloy. The insulator was melted and quenched between the faces by the learned potential PET-MAD, with every mass set to 25 u, under restraints that keep the channel whole, its back bonds free of anions, the anions apart and the film unpolarised. Then r²SCAN relaxed it for up to about eight steps at one k-point, with the channel's inner planes held, and lined up the two sides by the potentials at their atoms. The insulator's edges are medians over 6 cells of the glass alone, which PET-MAD quenched and r²SCAN relaxed. They are from PBE0 with 1/ε∞ of exact exchange, in one snapshot of PET-MAD's zero-point and 300 K vibrations. The channel's edges are HSE06's at r²SCAN's lattice, with the valence edge raised as spin–orbit coupling raises r²SCAN's. The code is our DFT code, but for the channel's lattice and spin–orbit shift and the glass's ε∞, which are VASP's.", "check_against_measurements": {"summary": "This method failed its check, against internal photoemission from one group on 12 channels and photoemission from seven groups on silicon. Between channels, a change in the insulator's conduction edge over the channel's valence edge was 0.68 eV off (root mean square), where 0.5 was allowed and predicting no change gives 0.70. A change of insulator was 0.69 eV off for electrons, against 0.64, and 0.87 for holes, against 0.92. Without silica, both were about twice as far off as predicting no change. Against internal photoemission, the conduction edges of insulators other than silica lay 0.5 eV too low on silicon, on average, and 0.5 eV too high on germanium. Barriers for holes were 0.7 eV too high on average, and Al₂O₃'s and HfO₂'s on silicon 0.9 to 2.3 eV too high. Nine of the alloy channels weren't compared, SiGe among them. The channel's gap, which the barrier for electrons subtracts, is unchecked, as are the density, the permittivity and the bonds.", "properties": {}}, "caveats": ["The potential feels no long-range field, and it sets where the ions near the interface end up, and so the interface's dipole. Melting eight pairs again in r²SCAN moved their mean barriers by up to 0.7 eV, and the standard errors leave that out.", "A stack has a gap if r²SCAN gives it over 0.3 eV at its one k-point. The others are averaged in, and the mean is unsound if they are the majority.", "By our own rule, a cell is partly crystallised if its cations' strongest Bragg peak is over half a perfect crystal's. Glassy ones have 0.15 to 0.4 of it, and some lie between.", "The hybrid's gaps of these glasses can miss those of real films by about 2 eV either way. Silica's is 9.9 eV against a measured 8.9 (Afanas'ev and Stesmans, 2000)."], "this_stack": {"electron_barrier_ev": 1.434, "hole_barrier_ev": 3.682, "r2scan_gap_at_one_k_point_ev": 0.988}, "mean_of_all_stacks": {"electron_barrier_ev": 1.833, "hole_barrier_ev": 3.284, "percent_with_a_gap": 90.0}, "partly_crystallised": false, "strongest_bragg_peak_of_the_cations": 0.217, "mean_atom_of_the_channel_faces": {"bonds_to_insulator_anions": 2.125, "bonds_to_insulator_cations": 0.25, "bonds_along_the_face": 0.0, "share_with_under_four_bonds": 0.0}, "largest_force_left_ev_angstrom": 0.07, "quench_ps": 13.8, "structure_from_learned_potential": {"lattice_angstrom": [[11.106, 0.0, 0.0], [0.0, 11.106, 0.0], [0.0, 0.0, 31.972]], "sites_fractional": [["Si", 0.0194, 0.9778, 0.4583], ["Ge", 0.2756, 0.2702, 0.4312], ["Si", 0.0331, 0.5126, 0.4367], ["Ge", 0.2437, 0.7272, 0.4257], ["Si", 0.5253, 0.0218, 0.43], ["Ge", 0.7406, 0.2215, 0.4343], ["Si", 0.4977, 0.489, 0.437], ["Ge", 0.7846, 0.7787, 0.4346], ["Si", 0.1272, 0.3784, 0.39], ["Ge", 0.3882, 0.1281, 0.3876], ["Si", 0.116, 0.8839, 0.3934], ["Ge", 0.3952, 0.6177, 0.3882], ["Si", 0.631, 0.3758, 0.3938], ["Ge", 0.9005, 0.1111, 0.3962], ["Si", 0.635, 0.8824, 0.3902], ["Ge", 0.8923, 0.6249, 0.3936], ["Si", 0.003, 0.2486, 0.3492], ["Ge", 0.2472, 0.0017, 0.3487], ["Si", 0.0071, 0.7532, 0.3479], ["Ge", 0.2515, 0.5023, 0.3463], ["Si", 0.5099, 0.2579, 0.3468], ["Ge", 0.7583, 0.0093, 0.3478], ["Si", 0.5112, 0.7547, 0.3477], ["Ge", 0.7523, 0.5046, 0.3501], ["Si", 0.1223, 0.125, 0.3039], ["Ge", 0.3778, 0.375, 0.3039], ["Si", 0.1223, 0.625, 0.3039], ["Ge", 0.3778, 0.875, 0.3039], ["Si", 0.6223, 0.125, 0.3039], ["Ge", 0.8778, 0.375, 0.3039], ["Si", 0.6223, 0.625, 0.3039], ["Ge", 0.8778, 0.875, 0.3039], ["Si", 0.0027, 0.0, 0.2605], ["Ge", 0.2472, 0.25, 0.2605], ["Si", 0.0027, 0.5, 0.2605], ["Ge", 0.2472, 0.75, 0.2605], ["Si", 0.5027, 0.0, 0.2605], ["Ge", 0.7472, 0.25, 0.2605], ["Si", 0.5027, 0.5, 0.2605], ["Ge", 0.7472, 0.75, 0.2605], ["Si", 0.1223, 0.375, 0.2171], ["Ge", 0.3778, 0.125, 0.2171], ["Si", 0.1223, 0.875, 0.2171], ["Ge", 0.3778, 0.625, 0.2171], ["Si", 0.6223, 0.375, 0.2171], ["Ge", 0.8778, 0.125, 0.2171], ["Si", 0.6223, 0.875, 0.2171], ["Ge", 0.8778, 0.625, 0.2171], ["Si", 0.0027, 0.25, 0.1737], ["Ge", 0.2472, 0.0, 0.1737], ["Si", 0.0027, 0.75, 0.1737], ["Ge", 0.2472, 0.5, 0.1737], ["Si", 0.5027, 0.25, 0.1737], ["Ge", 0.7472, 0.0, 0.1737], ["Si", 0.5027, 0.75, 0.1737], ["Ge", 0.7472, 0.5, 0.1737], ["Si", 0.1223, 0.125, 0.1303], ["Ge", 0.3778, 0.375, 0.1303], ["Si", 0.1223, 0.625, 0.1303], ["Ge", 0.3778, 0.875, 0.1303], ["Si", 0.6223, 0.125, 0.1303], ["Ge", 0.8778, 0.375, 0.1303], ["Si", 0.6223, 0.625, 0.1303], ["Ge", 0.8778, 0.875, 0.1303], ["Si", 0.9973, 0.0076, 0.0879], ["Ge", 0.2407, 0.256, 0.0886], ["Si", 0.9961, 0.5087, 0.0853], ["Ge", 0.2482, 0.7464, 0.0853], ["Si", 0.5061, 0.9984, 0.0856], ["Ge", 0.744, 0.2514, 0.0845], ["Si", 0.4944, 0.5071, 0.0863], ["Ge", 0.7458, 0.7539, 0.0838], ["Si", 0.1116, 0.3773, 0.0444], ["Ge", 0.3855, 0.1408, 0.0491], ["Si", 0.1203, 0.8851, 0.0472], ["Ge", 0.3833, 0.636, 0.0379], ["Si", 0.615, 0.3829, 0.0433], ["Ge", 0.8834, 0.1323, 0.0407], ["Si", 0.6134, 0.8704, 0.037], ["Ge", 0.8872, 0.6432, 0.0376], ["Si", 0.0262, 0.2367, 0.9963], ["Ge", 0.242, 0.028, 0.0091], ["Si", 0.9982, 0.8022, 0.9953], ["Ge", 0.2428, 0.4908, 0.9998], ["Si", 0.4668, 0.2861, 0.001], ["Ge", 0.7665, 0.992, 0.9979], ["Si", 0.5342, 0.7325, 0.9812], ["Ge", 0.7331, 0.5203, 0.0021], ["Mg", 0.3003, 0.1951, 0.9483], ["Hf", 0.1563, 0.2985, 0.8544], ["O", 0.8751, 0.4308, 0.709], ["O", 0.9281, 0.1269, 0.739], ["O", 0.9294, 0.9994, 0.8784], ["O", 0.4116, 0.8792, 0.8867], ["O", 0.9422, 0.4385, 0.6195], ["Mg", 0.7062, 0.4323, 0.9048], ["O", 0.1039, 0.571, 0.5769], ["Mg", 0.1515, 0.1472, 0.5222], ["Mg", 0.8885, 0.3729, 0.5137], ["O", 0.2611, 0.1884, 0.8889], ["Mg", 0.6427, 0.6969, 0.61], ["O", 0.1477, 0.154, 0.9859], ["O", 0.9747, 0.7952, 0.6104], ["Hf", 0.5072, 0.7304, 0.8909], ["Hf", 0.4948, 0.3334, 0.7574], ["O", 0.8093, 0.2473, 0.8012], ["O", 0.0407, 0.9661, 0.7952], ["Mg", 0.8466, 0.1254, 0.5238], ["Mg", 0.6803, 0.6024, 0.5238], ["Hf", 0.906, 0.6141, 0.5851], ["O", 0.1356, 0.2492, 0.7943], ["O", 0.4072, 0.2362, 0.6497], ["O", 0.1162, 0.3068, 0.6609], ["Mg", 0.7401, 0.8646, 0.8157], ["Hf", 0.3587, 0.1625, 0.5951], ["O", 0.2147, 0.786, 0.553], ["O", 0.6555, 0.878, 0.6185], ["O", 0.3091, 0.0093, 0.9586], ["O", 0.131, 0.6215, 0.4503], ["Hf", 0.0196, 0.8439, 0.8967], ["Mg", 0.7804, 0.7877, 0.7223], ["Hf", 0.2299, 0.4318, 0.5834], ["O", 0.0922, 0.8006, 0.9544], ["Mg", 0.1511, 0.7219, 0.6112], ["O", 0.1492, 0.9342, 0.4789], ["O", 0.2014, 0.7236, 0.7848], ["Mg", 0.8322, 0.078, 0.6883], ["O", 0.6561, 0.1028, 0.6844], ["Mg", 0.5585, 0.9955, 0.6489], ["O", 0.6534, 0.8087, 0.8642], ["Mg", 0.3685, 0.3721, 0.5075], ["O", 0.5194, 0.112, 0.867], ["O", 0.3963, 0.3342, 0.5672], ["Hf", 0.3476, 0.0337, 0.8663], ["O", 0.2782, 0.0288, 0.6325], ["Mg", 0.1975, 0.5794, 0.8975], ["O", 0.4378, 0.9654, 0.4652], ["O", 0.5542, 0.1592, 0.772], ["O", 0.4572, 0.9488, 0.6972], ["O", 0.7963, 0.4589, 0.9566], ["O", 0.1876, 0.9248, 0.8808], ["O", 0.726, 0.7312, 0.4828], ["Mg", 0.2849, 0.8523, 0.9332], ["Hf", 0.2867, 0.9164, 0.6834], ["O", 0.1735, 0.2511, 0.5777], ["O", 0.9024, 0.8837, 0.4636], ["O", 0.316, 0.7179, 0.7124], ["Mg", 0.2323, 0.4037, 0.7701], ["Mg", 0.8825, 0.1556, 0.9104], ["O", 0.3623, 0.6072, 0.88], ["O", 0.3024, 0.7891, 0.6347], ["O", 0.7564, 0.0355, 0.8226], ["Hf", 0.9284, 0.0905, 0.8178], ["O", 0.7057, 0.6193, 0.7297], ["O", 0.3029, 0.7316, 0.4804], ["O", 0.9978, 0.0894, 0.492], ["O", 0.4964, 0.2139, 0.9579], ["Mg", 0.7968, 0.3658, 0.593], ["O", 0.7846, 0.2584, 0.4856], ["O", 0.0858, 0.4485, 0.8789], ["Mg", 0.6332, 0.6909, 0.7794], ["O", 0.2925, 0.4037, 0.8325], ["O", 0.6166, 0.7903, 0.9428], ["Mg", 0.7444, 0.8775, 0.9139], ["Hf", 0.1339, 0.6833, 0.7294], ["Mg", 0.9152, 0.3087, 0.7553], ["O", 0.2851, 0.0408, 0.5465], ["Mg", 0.5816, 0.0112, 0.7363], ["O", 0.0889, 0.704, 0.8654], ["O", 0.3315, 0.2752, 0.7406], ["O", 0.4892, 0.6736, 0.813], ["O", 0.4068, 0.4947, 0.7701], ["Hf", 0.1438, 0.6535, 0.5188], ["O", 0.112, 0.8553, 0.7006], ["O", 0.724, 0.2544, 0.8865], ["O", 0.3282, 0.509, 0.6248], ["O", 0.3426, 0.3567, 0.9832], ["O", 0.4502, 0.8415, 0.5437], ["Mg", 0.329, 0.8991, 0.5892], ["O", 0.3931, 0.3855, 0.4471], ["Mg", 0.2597, 0.2173, 0.6851], ["Mg", 0.4304, 0.6552, 0.5255], ["O", 0.8421, 0.8945, 0.6784], ["O", 0.8665, 0.7581, 0.9003], ["O", 0.74, 0.0451, 0.9437], ["Mg", 0.0539, 0.9999, 0.7337], ["O", 0.9751, 0.6971, 0.5278], ["O", 0.9008, 0.2543, 0.5611], ["O", 0.6545, 0.3796, 0.6284], ["Mg", 0.9677, 0.4486, 0.93], ["O", 0.1532, 0.5214, 0.9549], ["Hf", 0.6468, 0.1862, 0.8265], ["O", 0.7838, 0.9729, 0.5502], ["Mg", 0.9913, 0.5693, 0.8425], ["O", 0.5515, 0.5986, 0.6547], ["Mg", 0.3666, 0.6752, 0.7691], ["O", 0.5293, 0.5436, 0.4828], ["O", 0.9479, 0.4573, 0.7957], ["O", 0.0845, 0.6297, 0.6621], ["O", 0.3032, 0.0085, 0.8088], ["O", 0.7946, 0.6863, 0.8072], ["O", 0.561, 0.3593, 0.8176], ["O", 0.7704, 0.7292, 0.5674], ["O", 0.1364, 0.4986, 0.7296], ["O", 0.9807, 0.2238, 0.8603], ["O", 0.8072, 0.4945, 0.5491], ["O", 0.8861, 0.8879, 0.9786], ["Hf", 0.315, 0.907, 0.5043], ["Mg", 0.2557, 0.1348, 0.7703], ["Mg", 0.0132, 0.2277, 0.6102], ["Mg", 0.8623, 0.575, 0.7611], ["O", 0.6632, 0.8634, 0.7597], ["O", 0.7969, 0.621, 0.6407], ["Mg", 0.6091, 0.1476, 0.9197], ["Mg", 0.8438, 0.8165, 0.5197], ["O", 0.2498, 0.2469, 0.4854], ["O", 0.2138, 0.0652, 0.7166], ["O", 0.947, 0.7034, 0.7299], ["Mg", 0.7599, 0.6525, 0.8667], ["Hf", 0.4495, 0.506, 0.8369], ["Mg", 0.581, 0.2541, 0.6646], ["Mg", 0.8741, 0.3607, 0.8411], ["Mg", 0.599, 0.935, 0.561], ["O", 0.8527, 0.4986, 0.8773], ["O", 0.5975, 0.5554, 0.8789], ["Mg", 0.5019, 0.4664, 0.6045], ["O", 0.5974, 0.5986, 0.9854], ["O", 0.9036, 0.0817, 0.6293], ["O", 0.6239, 0.1128, 0.4504], ["Mg", 0.3803, 0.646, 0.6607], ["O", 0.0042, 0.4568, 0.4814], ["O", 0.5987, 0.3739, 0.7106], ["O", 0.2825, 0.5188, 0.5293], ["Hf", 0.6953, 0.5127, 0.6787], ["Mg", 0.1761, 0.8672, 0.8193], ["O", 0.5496, 0.5994, 0.5666], ["Hf", 0.8373, 0.9205, 0.6116], ["O", 0.5042, 0.0586, 0.5925], ["Mg", 0.9708, 0.7716, 0.6718], ["Hf", 0.0276, 0.4576, 0.6754], ["O", 0.9704, 0.2714, 0.9508], ["O", 0.4091, 0.7317, 0.9525]]}, "structure_after_r2scan": {"lattice_angstrom": [[11.106, 0.0, 0.0], [0.0, 11.106, 0.0], [0.0, 0.0, 31.972]], "sites_fractional": [["Si", 0.0307, 0.9291, 0.4634], ["Ge", 0.2707, 0.2637, 0.4312], ["Si", 0.0327, 0.5055, 0.4354], ["Ge", 0.2511, 0.7146, 0.4272], ["Si", 0.5183, 0.0139, 0.4298], ["Ge", 0.7427, 0.2024, 0.433], ["Si", 0.4983, 0.4742, 0.4356], ["Ge", 0.7768, 0.7657, 0.4349], ["Si", 0.1238, 0.3699, 0.3893], ["Ge", 0.385, 0.1248, 0.3877], ["Si", 0.1235, 0.8769, 0.3969], ["Ge", 0.3983, 0.609, 0.3877], ["Si", 0.6357, 0.3646, 0.3944], ["Ge", 0.9019, 0.0953, 0.3938], ["Si", 0.6318, 0.8748, 0.3909], ["Ge", 0.8902, 0.6199, 0.3937], ["Si", 0.9959, 0.2437, 0.3482], ["Ge", 0.2446, 0.9992, 0.3489], ["Si", 0.0059, 0.7527, 0.3491], ["Ge", 0.2487, 0.4972, 0.3463], ["Si", 0.5076, 0.2552, 0.3469], ["Ge", 0.7526, 0.0043, 0.3471], ["Si", 0.5086, 0.7512, 0.3473], ["Ge", 0.7502, 0.5, 0.3497], ["Si", 0.1223, 0.125, 0.3039], ["Ge", 0.3778, 0.375, 0.3039], ["Si", 0.1223, 0.625, 0.3039], ["Ge", 0.3778, 0.875, 0.3039], ["Si", 0.6223, 0.125, 0.3039], ["Ge", 0.8778, 0.375, 0.3039], ["Si", 0.6223, 0.625, 0.3039], ["Ge", 0.8778, 0.875, 0.3039], ["Si", 0.0027, 0.0, 0.2605], ["Ge", 0.2472, 0.25, 0.2605], ["Si", 0.0027, 0.5, 0.2605], ["Ge", 0.2472, 0.75, 0.2605], ["Si", 0.5027, 0.0, 0.2605], ["Ge", 0.7472, 0.25, 0.2605], ["Si", 0.5027, 0.5, 0.2605], ["Ge", 0.7472, 0.75, 0.2605], ["Si", 0.1223, 0.375, 0.2171], ["Ge", 0.3778, 0.125, 0.2171], ["Si", 0.1223, 0.875, 0.2171], ["Ge", 0.3778, 0.625, 0.2171], ["Si", 0.6223, 0.375, 0.2171], ["Ge", 0.8778, 0.125, 0.2171], ["Si", 0.6223, 0.875, 0.2171], ["Ge", 0.8778, 0.625, 0.2171], ["Si", 0.0027, 0.25, 0.1737], ["Ge", 0.2472, 0.0, 0.1737], ["Si", 0.0027, 0.75, 0.1737], ["Ge", 0.2472, 0.5, 0.1737], ["Si", 0.5027, 0.25, 0.1737], ["Ge", 0.7472, 0.0, 0.1737], ["Si", 0.5027, 0.75, 0.1737], ["Ge", 0.7472, 0.5, 0.1737], ["Si", 0.1223, 0.125, 0.1303], ["Ge", 0.3778, 0.375, 0.1303], ["Si", 0.1223, 0.625, 0.1303], ["Ge", 0.3778, 0.875, 0.1303], ["Si", 0.6223, 0.125, 0.1303], ["Ge", 0.8778, 0.375, 0.1303], ["Si", 0.6223, 0.625, 0.1303], ["Ge", 0.8778, 0.875, 0.1303], ["Si", 0.9979, 0.006, 0.0881], ["Ge", 0.2411, 0.2542, 0.0884], ["Si", 0.997, 0.5055, 0.0854], ["Ge", 0.2491, 0.7455, 0.0857], ["Si", 0.5066, 0.997, 0.086], ["Ge", 0.7452, 0.249, 0.0852], ["Si", 0.4944, 0.5051, 0.0867], ["Ge", 0.7464, 0.753, 0.0842], ["Si", 0.1104, 0.3731, 0.0437], ["Ge", 0.3839, 0.1356, 0.0484], ["Si", 0.1198, 0.881, 0.0472], ["Ge", 0.3806, 0.6307, 0.038], ["Si", 0.6135, 0.3773, 0.0444], ["Ge", 0.8819, 0.1283, 0.0406], ["Si", 0.6116, 0.8663, 0.0375], ["Ge", 0.8845, 0.6363, 0.0378], ["Si", 0.0244, 0.2298, 0.9966], ["Ge", 0.2406, 0.0224, 0.0083], ["Si", 0.9948, 0.7938, 0.9972], ["Ge", 0.2425, 0.4845, 0.9999], ["Si", 0.4662, 0.2809, 0.0011], ["Ge", 0.7653, 0.9837, 0.9998], ["Si", 0.5258, 0.7234, 0.985], ["Ge", 0.7295, 0.5127, 0.0034], ["Mg", 0.2999, 0.1895, 0.9481], ["Hf", 0.1458, 0.2826, 0.8548], ["O", 0.8716, 0.4087, 0.7094], ["O", 0.9225, 0.1023, 0.743], ["O", 0.914, 0.9741, 0.8799], ["O", 0.4025, 0.8597, 0.8864], ["O", 0.9467, 0.4103, 0.6194], ["Mg", 0.6959, 0.4122, 0.9073], ["O", 0.1024, 0.5561, 0.576], ["Mg", 0.1543, 0.1424, 0.524], ["Mg", 0.8905, 0.3527, 0.5122], ["O", 0.2525, 0.1754, 0.8894], ["Mg", 0.644, 0.6766, 0.6104], ["O", 0.1473, 0.1494, 0.986], ["O", 0.9747, 0.7775, 0.6109], ["Hf", 0.5003, 0.715, 0.8948], ["Hf", 0.4894, 0.3152, 0.7582], ["O", 0.7987, 0.2276, 0.8014], ["O", 0.0298, 0.9415, 0.797], ["Mg", 0.8618, 0.0989, 0.5214], ["Mg", 0.6798, 0.5807, 0.5243], ["Hf", 0.9074, 0.592, 0.5846], ["O", 0.131, 0.2337, 0.7947], ["O", 0.4061, 0.2218, 0.6504], ["O", 0.1103, 0.2806, 0.6656], ["Mg", 0.7339, 0.8432, 0.8182], ["Hf", 0.3579, 0.1499, 0.5962], ["O", 0.2267, 0.7657, 0.5571], ["O", 0.6577, 0.8601, 0.6188], ["O", 0.3052, 0.9997, 0.9574], ["O", 0.1341, 0.6102, 0.4502], ["Hf", 0.0099, 0.8237, 0.898], ["Mg", 0.7798, 0.7674, 0.7235], ["Hf", 0.2322, 0.4215, 0.5811], ["O", 0.0856, 0.786, 0.9559], ["Mg", 0.1549, 0.7008, 0.6125], ["O", 0.1314, 0.8481, 0.4893], ["O", 0.1985, 0.7039, 0.7854], ["Mg", 0.8299, 0.0579, 0.6903], ["O", 0.6543, 0.0822, 0.686], ["Mg", 0.5579, 0.9741, 0.6505], ["O", 0.6495, 0.7881, 0.8674], ["Mg", 0.3758, 0.3658, 0.5065], ["O", 0.51, 0.0935, 0.8687], ["O", 0.3995, 0.3202, 0.5667], ["Hf", 0.336, 0.0157, 0.8686], ["O", 0.2764, 0.0153, 0.6345], ["Mg", 0.1907, 0.5608, 0.8955], ["O", 0.4254, 0.9595, 0.4644], ["O", 0.5458, 0.1395, 0.7729], ["O", 0.4549, 0.9294, 0.6986], ["O", 0.7892, 0.4448, 0.9582], ["O", 0.1774, 0.907, 0.8832], ["O", 0.7192, 0.7132, 0.483], ["Mg", 0.2758, 0.8369, 0.9347], ["Hf", 0.2843, 0.8979, 0.6849], ["O", 0.177, 0.2398, 0.5797], ["O", 0.8941, 0.8661, 0.4644], ["O", 0.3142, 0.6966, 0.7131], ["Mg", 0.2283, 0.384, 0.7712], ["Mg", 0.8758, 0.1356, 0.9111], ["O", 0.3561, 0.5944, 0.8805], ["O", 0.3054, 0.774, 0.6364], ["O", 0.7452, 0.0154, 0.8227], ["Hf", 0.9165, 0.0702, 0.8166], ["O", 0.7045, 0.5983, 0.7301], ["O", 0.318, 0.7145, 0.4805], ["O", 0.0221, 0.0523, 0.4923], ["O", 0.4953, 0.2101, 0.9576], ["Mg", 0.8004, 0.3396, 0.5923], ["O", 0.7949, 0.2305, 0.4845], ["O", 0.0737, 0.4318, 0.8795], ["Mg", 0.6323, 0.6685, 0.78], ["O", 0.2829, 0.391, 0.8351], ["O", 0.6066, 0.7841, 0.9458], ["Mg", 0.742, 0.8593, 0.9169], ["Hf", 0.1319, 0.6626, 0.7299], ["Mg", 0.9111, 0.2898, 0.7572], ["O", 0.2808, 0.0257, 0.5464], ["Mg", 0.5794, 0.9912, 0.7381], ["O", 0.0786, 0.6883, 0.8641], ["O", 0.3276, 0.2545, 0.7416], ["O", 0.488, 0.652, 0.8125], ["O", 0.3985, 0.474, 0.7713], ["Hf", 0.1427, 0.6537, 0.5181], ["O", 0.1094, 0.8333, 0.7009], ["O", 0.7178, 0.2363, 0.8868], ["O", 0.3259, 0.4962, 0.6242], ["O", 0.344, 0.3532, 0.9833], ["O", 0.4533, 0.8306, 0.5436], ["Mg", 0.3297, 0.8861, 0.5911], ["O", 0.3887, 0.3767, 0.4451], ["Mg", 0.2576, 0.1936, 0.6863], ["Mg", 0.4299, 0.6362, 0.5255], ["O", 0.8416, 0.8742, 0.6796], ["O", 0.8607, 0.7318, 0.9051], ["O", 0.736, 0.0327, 0.9454], ["Mg", 0.0505, 0.9747, 0.7359], ["O", 0.9709, 0.6786, 0.5284], ["O", 0.9121, 0.2307, 0.5591], ["O", 0.6583, 0.3575, 0.629], ["Mg", 0.9558, 0.4342, 0.9299], ["O", 0.1561, 0.5116, 0.9542], ["Hf", 0.6359, 0.1665, 0.8275], ["O", 0.7887, 0.9535, 0.551], ["Mg", 0.9752, 0.5527, 0.8431], ["O", 0.553, 0.5777, 0.6546], ["Mg", 0.3631, 0.6546, 0.7698], ["O", 0.5288, 0.5183, 0.4834], ["O", 0.9385, 0.4349, 0.7973], ["O", 0.0841, 0.6073, 0.6624], ["O", 0.2929, 0.9911, 0.8114], ["O", 0.7924, 0.6633, 0.8098], ["O", 0.5529, 0.3401, 0.8187], ["O", 0.7689, 0.7037, 0.5676], ["O", 0.1306, 0.478, 0.731], ["O", 0.9718, 0.2003, 0.8598], ["O", 0.8078, 0.47, 0.5493], ["O", 0.8833, 0.879, 0.9797], ["Hf", 0.3188, 0.888, 0.5065], ["Mg", 0.251, 0.1165, 0.772], ["Mg", 0.0155, 0.215, 0.612], ["Mg", 0.8593, 0.5529, 0.7616], ["O", 0.6625, 0.8416, 0.761], ["O", 0.8014, 0.5982, 0.6415], ["Mg", 0.6033, 0.1302, 0.9206], ["Mg", 0.8384, 0.7946, 0.5205], ["O", 0.2491, 0.2416, 0.4861], ["O", 0.2098, 0.0427, 0.719], ["O", 0.9446, 0.6817, 0.7308], ["Mg", 0.7502, 0.6321, 0.8697], ["Hf", 0.4435, 0.4898, 0.8384], ["Mg", 0.5807, 0.2346, 0.6659], ["Mg", 0.8607, 0.3385, 0.8427], ["Mg", 0.6015, 0.9218, 0.5623], ["O", 0.8411, 0.4774, 0.8787], ["O", 0.5883, 0.5361, 0.8812], ["Mg", 0.5028, 0.4484, 0.6052], ["O", 0.5958, 0.5909, 0.9858], ["O", 0.9009, 0.0662, 0.6311], ["O", 0.6184, 0.1031, 0.4506], ["Mg", 0.3825, 0.6281, 0.6616], ["O", 0.9961, 0.4459, 0.4788], ["O", 0.5951, 0.3558, 0.7116], ["O", 0.2834, 0.5093, 0.5282], ["Hf", 0.6968, 0.4905, 0.6792], ["Mg", 0.1659, 0.8426, 0.8219], ["O", 0.5484, 0.581, 0.5668], ["Hf", 0.8402, 0.9041, 0.6132], ["O", 0.5003, 0.0395, 0.5942], ["Mg", 0.9678, 0.7465, 0.6719], ["Hf", 0.0265, 0.4349, 0.6767], ["O", 0.9659, 0.2583, 0.9507], ["O", 0.4022, 0.7201, 0.9545]]}, "definitions": "The barrier for holes is the channel's valence edge less the insulator's, and that for electrons is the insulator's conduction edge less the channel's. By our own rule, the glass's valence edge passes over one filled level for every 20 anions, which in oxides usually puts it 0.2 to 0.7 eV under the highest, and with nitrogen can put it further. Its conduction edge passes over up to as many empty levels that are spread over fewer than ten atoms.", "run_times": ["r²SCAN and HSE06 on the channel's crystal in our DFT code (8 atoms): 40 s on 16 vCPUs (AMD EPYC).", "melt, quench and vibrations of the glass with PET-MAD, 6 runs (115 atoms): 2,476 to 5,601 s each on 4 vCPUs (AMD EPYC).", "r²SCAN relaxation of the glass in our DFT code, 6 runs (115 atoms): 113 to 581 s each on 16 vCPUs (AMD EPYC, Intel Xeon).", "levels of the glass in our DFT code, once with HSE06 and twice with dielectric-dependent PBE0, 6 runs (115 atoms): 352 to 670 s each on 16 vCPUs (AMD EPYC, Intel Xeon).", "melt and quench of the insulator on the channel with PET-MAD, 10 runs (242 atoms): 709 to 1,594 s each on 16 vCPUs (AMD EPYC, Intel Xeon).", "r²SCAN relaxation of the stack in our DFT code, 10 runs (242 atoms): 151 to 756 s each on 16 vCPUs (AMD EPYC, Intel Xeon)."]}